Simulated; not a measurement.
{"material": "amorphous SiO₂/largely crystalline HfO₂ with an oxide layer of Cs, at 3.6×10¹⁴ cations/cm²", "family": "thinner and thicker dipole layers between amorphous silica and largely crystalline hafnia", "design": {"dopant": "Cs", "codopant": null, "share": 50, "cations": 4}, "added_cations_1e14_per_cm2": {"Cs": 3.63}, "method": "Learned potentials made this structure. NEP89 quenched the two films, and PET-MAD relaxed them, and then, with every mass set to 25 u, melted the middle of the stack at 5000 K, held it at 3200 K for 4.5 ps, cooled it to 1400 K in 9 ps and then to 100 K, and relaxed it. r²SCAN at 500 eV (PAW, Γ point, dipole correction) then relaxed it for up to 12 steps, towards 0.12 eV/Å. Atoms tagged 0 stayed where the potentials put them, and those tagged 2 moved as one body. The undoped stacks' and crystalline oxides' values were calculated beforehand in the DFT code, with the same PAW files. A threshold shift is the vacuum step of a blank, which is the same stack with a layer of HfO₂, less this stack's. The blank's layer has as many cations as this one. What HSE06 adds to the blank is taken from a blank with eight. No cell was tested for whether bonds still join the silica to the hafnia.", "check_against_measurements": "At this dose the method failed its check. With La, Al and Y, mean shifts from the blank were 0.165 V off, where predicting no shift gives 0.166, though the three came out in the measured order. From the stack with no layer, which wasn't the check's zero, they were 0.05 V off. The measured values were interpolated or scaled from other doses, and the other elements and quantities are unchecked at this one. No measured shift was compared for Cs.", "limits": "There is no silicon channel, gate metal or fixed charge, and the layer was put at the interface by hand. The potentials have no explicit long-range electrostatics. PET-MAD's energies favour large dipoles more than r²SCAN's do, so it probably exaggerates differences between layers. The slab's free faces can set its gap. The melt's height is fixed by an assumed volume for each oxide, which the added thickness mostly repeats.", "note": "This is one small glass. Its step scatters from glass to glass by 0.6 to 1.2 V, depending on the layer, so only the mean of many is a prediction. A state's shares are as the DFT code divides it among the atoms, and another division would give other shares.", "zero_of_the_shifts": "The blank only adds HfO₂ to HfO₂, which should shift nothing, yet its vacuum step lies 0.21 ± 0.05 V from that of the stack with no layer, for an unknown cause. So the zero of these shifts is unsure by about that much, and those from the blank were mostly more negative than the measured ones.", "threshold_shift_of_all_cells_V": {"mean": -1.535, "standard_error": 0.116, "cells": 126, "mean_from_the_stack_with_no_layer": -1.317}, "r2SCAN": {"vacuum_step_hafnia_less_silica_eV": -0.007, "slab_gap_eV": 3.883, "highest_filled_state_shares": {"O": 0.95, "Si": 0.0, "Hf": 0.05, "Cs": 0.0}, "lowest_empty_state_shares": {"O": 0.62, "Si": 0.18, "Hf": 0.13, "Cs": 0.07}, "threshold_shift_V": -1.831, "largest_force_left_eV_per_angstrom": 0.072, "dopants": {"Cs": {"effective_coordination_number": 6.76, "oxygen_bond_angstrom": 3.171, "share_of_its_oxygens_on_Si": 0.77, "share_of_its_oxygens_on_Hf": 0.38}}, "Si_O_Si_bridges": 44, "oxygens_on_one_Si": 8, "O_O_bonds": 0}, "structure_from_the_learned_potentials": {"cell_angstrom": [10.5, 10.5, 28.0], "elements": "O Si Si O O Si Si O O Si O O O O O O Si Si O O O O O Si O O O O O Si O O Si Si Si O O O O O Si O Si O O Si O Si O O O O O O Si Si Si O Si O Si O O O O O Si Si Si O O O O O O O Hf O O Hf Hf O Hf O Hf O O Hf O O O Hf O O Hf O Hf O O Hf O O O O Hf O O O Hf Hf O O O Hf O Hf O Hf O O O Hf O Hf O Hf O O O Hf O O Hf O O Hf O Hf O O O Hf O O Cs Cs O Cs Cs O", "tags": "011101101001001000001100111100000101100011010011010001100011010011011000122121121211212112122221111211222212211222212111211221121211122122112122111111", "positions_angstrom": [[3.617, 1.126, 7.136], [8.804, 9.352, 11.154], [8.324, 9.132, 14.159], [7.351, 1.163, 9.511], [2.63, 7.328, 5.309], [6.795, 4.892, 10.64], [3.485, 0.801, 10.81], [6.095, 4.151, 5.546], [7.189, 9.669, 11.136], [1.507, 3.139, 5.932], [9.418, 0.23, 5.763], [1.996, 8.103, 9.82], [2.141, 4.634, 5.693], [0.182, 6.115, 5.755], [6.09, 3.496, 10.032], [10.441, 2.784, 5.6], [6.279, 2.517, 5.736], [1.749, 6.162, 6.085], [7.219, 9.412, 6.614], [8.988, 1.961, 7.686], [2.576, 10.08, 11.281], [9.2, 9.235, 12.765], [2.459, 2.173, 5.035], [8.832, 9.543, 6.716], [5.23, 1.171, 14.489], [4.398, 8.264, 10.85], [9.065, 7.921, 10.468], [7.21, 3.272, 14.461], [9.32, 8.074, 6.319], [2.61, 7.685, 8.405], [4.846, 8.746, 6.076], [6.202, 2.205, 7.335], [6.778, 5.261, 6.536], [6.466, 0.566, 10.755], [9.443, 6.507, 6.691], [9.477, 0.232, 10.458], [8.888, 7.919, 15.201], [1.699, 2.822, 7.527], [9.465, 6.393, 8.322], [7.808, 2.2, 5.284], [6.274, 4.314, 13.662], [5.823, 6.167, 10.383], [3.26, 8.761, 5.852], [0.247, 5.826, 10.697], [5.09, 1.649, 5.02], [9.194, 1.832, 6.061], [2.776, 1.716, 9.664], [2.786, 8.44, 11.235], [9.324, 9.931, 8.214], [8.264, 5.308, 10.22], [3.969, 6.852, 8.718], [2.619, 8.9, 7.33], [6.53, 4.688, 8.036], [2.35, 7.718, 12.546], [5.031, 1.905, 13.058], [3.077, 2.262, 8.163], [6.088, 8.315, 6.982], [6.265, 6.781, 6.492], [9.499, 6.376, 9.944], [3.672, 1.625, 12.206], [3.602, 1.123, 5.505], [4.946, 0.431, 10.198], [8.343, 5.433, 6.192], [1.749, 6.509, 7.693], [8.308, 0.11, 14.84], [5.92, 5.698, 14.404], [5.746, 3.326, 8.413], [8.846, 0.795, 8.964], [5.14, 7.442, 9.684], [5.972, 8.356, 8.615], [3.092, 10.142, 5.002], [4.138, 3.494, 8.263], [4.308, 9.259, 18.823], [0.269, 7.953, 20.974], [0.318, 9.704, 22.929], [4.262, 6.768, 18.718], [1.683, 9.702, 21.454], [7.961, 2.421, 17.023], [5.682, 4.294, 17.542], [6.932, 2.696, 21.473], [7.607, 4.29, 18.027], [5.521, 0.95, 20.984], [9.632, 6.585, 16.976], [6.172, 0.548, 17.083], [9.524, 4.447, 22.565], [9.521, 0.228, 18.494], [8.376, 9.7, 22.994], [0.996, 4.349, 18.24], [4.888, 3.516, 13.312], [8.044, 4.446, 21.186], [2.962, 4.397, 17.861], [6.932, 6.197, 21.472], [3.119, 9.7, 22.989], [8.378, 6.2, 22.994], [1.683, 2.702, 21.452], [7.046, 9.679, 19.371], [6.086, 7.89, 18.809], [9.452, 5.121, 18.404], [6.31, 1.478, 12.106], [6.935, 9.698, 21.468], [0.395, 8.014, 17.758], [2.972, 8.487, 16.686], [5.562, 2.696, 22.945], [5.517, 4.445, 20.986], [1.682, 6.202, 21.454], [2.798, 7.953, 21.17], [1.432, 9.615, 19.337], [8.047, 7.948, 21.181], [9.522, 7.949, 22.564], [4.49, 4.838, 18.952], [6.709, 5.994, 19.3], [5.518, 7.941, 20.986], [8.377, 2.696, 22.998], [9.524, 0.949, 22.563], [5.563, 6.194, 22.945], [4.238, 10.001, 17.069], [0.267, 4.451, 20.973], [7.591, 0.984, 18.565], [7.879, 5.673, 16.376], [6.953, 4.66, 12.238], [0.319, 2.702, 22.93], [1.11, 1.167, 18.419], [7.172, 2.742, 19.378], [4.265, 4.45, 22.567], [5.562, 9.698, 22.935], [2.491, 7.939, 18.57], [1.659, 6.232, 19.327], [2.801, 0.95, 21.168], [8.367, 7.805, 18.219], [4.266, 7.949, 22.567], [0.361, 2.609, 17.358], [6.839, 8.525, 13.979], [9.784, 8.819, 19.162], [2.796, 4.454, 21.17], [0.318, 6.2, 22.931], [7.048, 1.518, 15.451], [0.272, 0.956, 20.972], [4.267, 0.949, 22.565], [2.712, 0.711, 17.289], [1.742, 2.709, 19.424], [8.049, 0.948, 21.178], [6.824, 7.132, 15.431], [3.12, 2.701, 22.981], [3.12, 6.203, 22.986], [9.836, 5.391, 13.271], [2.773, 4.819, 10.866], [0.658, 5.466, 16.491], [3.064, 5.87, 15.05], [1.447, 10.016, 14.288], [5.81, 8.133, 16.788]]}, "structure_after_r2SCAN": {"cell_angstrom": [10.5, 10.5, 28.0], "elements": "O Si Si O O Si Si O O Si O O O O O O Si Si O O O O O Si O O O O O Si O O Si Si Si O O O O O Si O Si O O Si O Si O O O O O O Si Si Si O Si O Si O O O O O Si Si Si O O O O O O O Hf O O Hf Hf O Hf O Hf O O Hf O O O Hf O O Hf O Hf O O Hf O O O O Hf O O O Hf Hf O O O Hf O Hf O Hf O O O Hf O Hf O Hf O O O Hf O O Hf O O Hf O Hf O O O Hf O O Cs Cs O Cs Cs O", "tags": "011101101001001000001100111100000101100011010011010001100011010011011000122121121211212112122221111211222212211222212111211221121211122122112122111111", "positions_angstrom": [[3.617, 1.126, 7.136], [8.928, 9.429, 11.06], [8.57, 9.35, 13.992], [7.391, 1.222, 9.514], [2.63, 7.328, 5.309], [6.811, 4.913, 10.583], [3.557, 0.843, 10.837], [6.095, 4.151, 5.546], [7.306, 9.727, 11.092], [1.507, 3.139, 5.932], [9.418, 0.23, 5.763], [1.998, 8.144, 9.804], [2.141, 4.634, 5.693], [0.182, 6.115, 5.755], [6.094, 3.505, 10.022], [10.441, 2.784, 5.6], [6.279, 2.517, 5.736], [1.749, 6.162, 6.085], [7.219, 9.412, 6.614], [8.988, 1.961, 7.686], [2.623, 10.13, 11.27], [9.444, 9.417, 12.611], [2.459, 2.173, 5.035], [8.832, 9.543, 6.716], [5.374, 1.251, 14.544], [4.399, 8.285, 10.837], [9.123, 7.975, 10.398], [7.347, 3.441, 14.351], [9.32, 8.074, 6.319], [2.61, 7.685, 8.405], [4.846, 8.746, 6.076], [6.202, 2.205, 7.335], [6.778, 5.261, 6.536], [6.539, 0.611, 10.772], [9.443, 6.507, 6.691], [9.573, 0.332, 10.382], [9.179, 8.186, 15.008], [1.699, 2.822, 7.527], [9.465, 6.393, 8.322], [7.808, 2.2, 5.284], [6.345, 4.439, 13.596], [5.813, 6.174, 10.367], [3.26, 8.761, 5.852], [0.23, 5.831, 10.735], [5.09, 1.649, 5.02], [9.194, 1.832, 6.061], [2.825, 1.735, 9.679], [2.789, 8.494, 11.213], [9.324, 9.931, 8.214], [8.261, 5.343, 10.141], [3.969, 6.852, 8.718], [2.619, 8.9, 7.33], [6.53, 4.688, 8.036], [2.339, 7.771, 12.512], [5.128, 1.962, 13.099], [3.077, 2.262, 8.163], [6.088, 8.315, 6.982], [6.265, 6.781, 6.492], [9.51, 6.401, 9.95], [3.768, 1.648, 12.246], [3.602, 1.123, 5.505], [5.012, 0.458, 10.229], [8.343, 5.433, 6.192], [1.749, 6.509, 7.693], [8.57, 0.338, 14.651], [6.075, 5.861, 14.28], [5.746, 3.326, 8.413], [8.869, 0.824, 8.941], [5.137, 7.45, 9.681], [5.972, 8.356, 8.615], [3.092, 10.142, 5.002], [4.138, 3.494, 8.263], [4.667, 9.744, 18.487], [0.655, 8.447, 20.721], [0.704, 10.198, 22.676], [4.624, 7.24, 18.506], [2.07, 10.196, 21.201], [8.31, 2.741, 16.795], [6.058, 4.765, 17.318], [7.319, 3.189, 21.22], [7.981, 4.715, 17.789], [5.908, 1.444, 20.731], [9.97, 7.031, 16.726], [6.498, 0.917, 16.993], [9.91, 4.94, 22.312], [9.897, 0.668, 18.274], [8.763, 10.194, 22.741], [1.344, 4.843, 18.065], [4.973, 3.58, 13.326], [8.43, 4.939, 20.933], [3.317, 4.892, 17.644], [7.319, 6.69, 21.219], [3.506, 10.194, 22.735], [8.764, 6.694, 22.741], [2.07, 3.195, 21.198], [7.435, 10.121, 19.144], [6.451, 8.362, 18.545], [9.79, 5.595, 18.192], [6.393, 1.515, 12.132], [7.322, 10.191, 21.215], [0.773, 8.482, 17.451], [3.348, 8.966, 16.386], [5.949, 3.19, 22.692], [5.903, 4.939, 20.733], [2.069, 6.696, 21.201], [3.185, 8.447, 20.917], [1.813, 10.083, 19.079], [8.433, 8.441, 20.928], [9.909, 8.442, 22.311], [4.852, 5.313, 18.724], [7.088, 6.472, 19.042], [5.904, 8.435, 20.732], [8.763, 3.189, 22.745], [9.911, 1.443, 22.31], [5.95, 6.688, 22.692], [4.526, 10.544, 16.738], [0.653, 4.945, 20.72], [7.979, 1.424, 18.416], [8.294, 5.95, 16.068], [7.009, 4.696, 12.16], [0.706, 3.196, 22.677], [1.425, 1.654, 18.215], [7.57, 3.219, 19.146], [4.652, 4.944, 22.313], [5.948, 10.192, 22.682], [2.9, 8.434, 18.29], [2.013, 6.747, 19.078], [3.187, 1.444, 20.915], [8.758, 8.256, 17.975], [4.652, 8.443, 22.313], [0.648, 3.105, 17.183], [7.101, 8.723, 13.775], [10.193, 9.25, 18.899], [3.183, 4.948, 20.917], [0.705, 6.694, 22.678], [7.346, 1.733, 15.356], [0.658, 1.449, 20.719], [4.653, 1.442, 22.312], [2.992, 1.198, 17.026], [2.122, 3.19, 19.179], [8.436, 1.442, 20.925], [7.084, 7.316, 15.198], [3.506, 3.195, 22.728], [3.506, 6.697, 22.732], [10.052, 4.907, 13.412], [2.753, 4.862, 10.922], [0.987, 5.89, 16.28], [3.31, 6.307, 14.869], [1.522, 10.108, 14.296], [6.205, 8.397, 16.535]]}, "run_times": ["melt and quench of 2 cells with the learned potential PET-MAD, 64 runs (150 atoms): 2,106 to 4,467 s each on 4 vCPUs (AMD EPYC, Intel Xeon).", "r²SCAN relaxation, 127 runs (150 atoms): 109 to 1,030 s each on 16 vCPUs (AMD EPYC, Intel Xeon).", "HSE06 single point, 4 runs (150 atoms): 405 to 669 s each on 16 vCPUs (AMD EPYC, Intel Xeon)."]}